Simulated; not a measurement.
{"formula": "LaGaO3", "space_group": "Pnma", "property": "an insulator's band gap by Slater's half-occupation idea, a semilocal stand-in for GW", "method": {"name": "the DFT-1/2 method, starting from the crystal as relaxed in r²SCAN", "program": "VASP 6.6.1; Quantum ESPRESSO 7.5 for the free atoms' tabulated potentials", "in_general": "Ferreira, Marques and Teles's method (2008) adds to PBEsol the change in an atom's potential on losing half an electron, cut off to give the widest gap. It is self-consistent, without spin–orbit coupling. Against Tran and Blaha's measured gaps (2017), ours average 0.3 eV too wide for 32 semiconductors (at worst 1.0), and too narrow for five wide-gap oxides (0.5), seven wide-gap halides (1.0), and copper(I) oxide and halides (0.9). Quantum ESPRESSO's atomic code gives that change in the potential, and VASP the levels. Our own scripts trim the change, add it to the PAW data, choose the shells and radii, and find the band edges."}, "values": {"band_gap_in_PBEsol-1/2_in_eV": null, "excess_of_the_least_direct_gap_over_the_band_gap_in_PBEsol-1/2_in_eV": null}, "structure": {"cell": {"a": 5.501, "b": 7.782, "c": 5.522}, "sites": [["La", "4c", 0.0203, 0.25, 0.4947], ["Ga", "4a", 0, 0, 0], ["O", "4c", -0.0086, 0.25, 0.9307], ["O", "8d", 0.2261, 0.5371, 0.7267]], "relaxed_in": "r²SCAN", "starting_structure": "a measured one from the Crystallography Open Database"}, "notes_on_the_results": {"notes": ["Band gap in PBEsol-1/2, by VASP, on the structure that r²SCAN gave: not settled, since its levels did not come out the same twice. On its self-consistent mesh alone it had a gap of 5.57 eV, which can't be trusted and isn't counted."]}, "run_times": {"this_calculation": ["VASP, PBEsol-1/2 ground state and band-edge search, with the coarser runs that choose the correction, with its SCF unconverged (20 atoms, 36 k-points): 19 min on 16 vCPUs (AMD EPYC)."]}}